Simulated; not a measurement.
{"formula": "CsMo3Br3Cl4", "space_group": "P-31c", "property": "refractive index and optical absorption", "method": {"name": "r²SCAN+U+rVV10 by independent particles, moved to HSE06's gap, without excitons, local fields, phonons or spin–orbit coupling", "program": "dft", "known_error": "In our tests on 54 crystals with direct gaps over 1.2 eV, it missed the refractive index measured below the gap by 3% on average, while Abbe numbers were about a quarter too high, and absorption near the edge was often only half the measured."}, "notes": ["The onsets share the error of HSE06's gap. We have no test on such crystals, and in our tests on other compounds of early transition metals HSE06 was usually wider than the measured gap, mostly an edge of absorption, by 0.4 to 1.0 eV.", "Coordinates of k are in the reciprocal axes of the conventional cell.", "The remaining notes are on the crystal's structure and ground state.", "In our tests on five chlorides and bromides, the gap in r²SCAN with a U was up to 1.5 eV too narrow.", "A U works against bonds between atoms of Mo or W, and favours moments in their place: in our tests with r²SCAN, it removed the pairs of MoO₂'s measured structure, and took the real La₂Mo₂O₇ from 9 to 67 meV per atom above the hull. This crystal has such bonds, so its energy above the hull is probably too high."], "caution": "The crystal's structure or ground state is in some doubt; see the notes after the results.", "structure": {"cell": {"a": 10.009, "c": 14.716}, "sites": [["Cs", "2b", 0, 0, 0], ["Cs", "2c", "1/3", "2/3", 0.25], ["Mo", "12i", 0.1825, 0.5172, 0.678], ["Br", "12i", 0.043, 0.3525, 0.0838], ["Cl", "4f", "1/3", "2/3", 0.5438], ["Cl", "12i", 0.0472, 0.3759, 0.8205]], "relaxed_in": "r²SCAN+U+rVV10 (U = 2.7 eV on Mo)", "starting_structure": "a calculated one from the Materials Project"}, "values": {"refractive_index_at_long_wavelengths": 2.21, "electronic_permittivity": 4.87, "refractive_index_at_589_nm": 2.33, "refractive_index_at_589_nm_by_polarisation": {"across c": 2.34, "along c": 2.31}, "birefringence_at_long_wavelengths": 0.025, "birefringence_at_589_nm": 0.031, "abbe_number": 13, "onset_of_direct_absorption_at_1_per_μm_eV": 3.87, "onset_above_band_gap_eV": 0.01, "onset_of_direct_absorption_at_10_per_μm_eV": 3.9, "direct_absorption_at_589_nm_per_μm": 0, "efficiency_of_an_ideal_solar_cell_0.5_μm_thick_by_direct_absorption_percent": 0.1}, "ground_state": {"method": "r²SCAN+U+rVV10", "program": "dft", "energy_above_hull_meV_per_atom": 269, "magnetic_order": "none"}, "notes_on_the_results": {"notes": ["Every transition is moved up by 0.87 eV, which makes the least direct gap 3.87 eV, as in HSE06. That is also its band gap, to within 0.02 eV.", "The transition across r²SCAN+U+rVV10's least direct gap, at a point near k = (0.61, −0.31, 0.4), is weak: its Kane energy 2|p|²/m is 0.20 eV, as a mean over polarisations (0.30 across c and 0.00 along c). That is summed over the 2 transitions within about 0.03 eV of the lowest. The first transition at that point whose mean Kane energy is 1 eV or more lies 0.32 eV higher. But absorption is strong just above that gap, so the transition across the least direct gap doesn't describe the edge.", "The polarisations' onsets lie close together: their spread, from where one reaches 1 per μm to where all do, is 0.03 eV.", "Up to 11 eV, the mean ε₂, smoothed, has 6 peaks, of which the lowest in energy and the most prominent are 13 at 4.5 eV, 5.2 at 6.6 eV, 5.7 at 8.4 eV and 4.6 at 9.6 eV.", "The remaining notes are on the crystal's structure and ground state.", "The crystal's relaxation began in space group P31c with 44 atoms in the primitive cell, and ended within 0.03 Å of the higher symmetry of space group P-31c.", "The lowest calculated mixture of competing phases rests on the fitted energy of Mo, with which that metal's compounds are usually off by 0.1 eV for each of its atoms, and seldom by over 0.3. Alloys and other metal-rich compounds of Mo are left out in r²SCAN+U+rVV10, and one of them might lower the mixture."]}, "run_times": {"this_property": ["HSE06 single point with band energies (44 atoms, 3 k-points, bands at 1 k-point): 3.3 min on 32 vCPUs (AMD EPYC).", "r²SCAN+U+rVV10 single point with independent-particle optics, 2 runs (44 atoms, 48 k-points): 1.9 min (1 k-point for the optics, 154 empty bands) and 53 min (284 empty bands) on 16 vCPUs.", "Together these used 16 vCPU-hours."]}}